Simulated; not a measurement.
{"formula": "Ba4Cu3Zn", "space_group": "Pmm2", "property": "relaxed structure and formation energy", "method": {"name": "r²SCAN", "program": "dft", "known_error": "On layered and molecular crystals in our tests, it missed measured formation enthalpies by 0.09 eV per atom on average, and without dispersion forces made volumes 4% too large. Its competing phases and elements may have used any of our builds. Put on one zero, their energies agreed within 0.13 meV per atom in nine of ten, but about one magnetic run in fifty ended in another state."}, "notes": ["The hull is built from a list of measured and predicted phases of these elements, in the same method. Most of those were relaxed by a learned potential and then loosely by DFT, which in a few left the potential's cell as it was.", "In our tests the cohesive energies of 22 transition metals missed by 0.4 eV per atom on average, and a compound carries its elements' errors in proportion.", "The states at the Fermi level are averaged over about 0.1 eV.", "A label such as Ba1 counts that element's sites, in the structure's order.", "The formation energy is relative to bcc Ba, fcc Cu and hcp Zn.", "Our list of phases has no other structure of this formula, so none was compared."], "values": {"formation_energy_eV_per_atom": -0.031, "energy_above_hull_meV_per_atom": 50, "cohesive_energy_eV_per_atom": 2.69, "band_gap_eV": 0.0, "states_at_fermi_level_per_eV_per_atom": 0.7, "unenhanced_sommerfeld_coefficient_mJ_per_K2_per_mol_of_atoms": 1.64, "density_g_per_cm3": 4.69, "volume_Å3_per_atom": 35.63, "magnetic_order": "none", "dimensions_of_bonding": 2, "is_polar": true, "nearest_neighbours_Å": {"Cu–Cu": 2.47, "Cu–Zn": 2.51, "Ba–Cu": 3.24, "Ba–Zn": 3.38}, "neighbours": {"Ba1": "2 Cu at 3.34 Å and 4 Zn at 3.42 Å", "Ba2 and Ba4": "6 Cu at 3.24 to 3.40 Å", "Ba3": "2 Zn at 3.38 Å and 4 Cu at 3.44 Å", "Cu1 and Cu3": "2 Cu at 2.47 Å (129° apart) and 6 Ba at 3.24 to 3.40 Å", "Cu2": "2 Zn at 2.51 Å (125° apart) and 6 Ba (2 at 3.34 and 4 at 3.44 Å)", "Zn": "2 Cu at 2.51 Å (125° apart) and 6 Ba (2 at 3.38 and 4 at 3.42 Å)"}, "lowest_mixture_of_other_formulas": [{"formula": "BaCu", "space_group": "P6_3/mmc", "share_of_atoms": 0.583, "formation_energy_eV_per_atom": -0.039, "structure_is_from": "the Materials Project"}, {"formula": "Ba2Zn", "space_group": "I4/mmm", "share_of_atoms": 0.25, "formation_energy_eV_per_atom": -0.149, "structure_is_from": "the Materials Project"}, {"formula": "BaCu2Zn", "space_group": "R-3m", "share_of_atoms": 0.167, "formation_energy_eV_per_atom": -0.129, "structure_is_from": "Alexandria"}], "energy_above_that_mixture_meV_per_atom": 50}, "structure": {"cell": {"a": 4.45, "b": 4.448, "c": 14.404}, "sites": [["Ba", "1a", 0, 0, 0], ["Ba", "1b", 0, 0.5, 0.4895], ["Ba", "1c", 0.5, 0, 0.7296], ["Ba", "1d", 0.5, 0.5, 0.2368], ["Cu", "1a", 0, 0, 0.3262], ["Cu", "1b", 0, 0.5, 0.8267], ["Cu", "1c", 0.5, 0, 0.4001], ["Zn", "1d", 0.5, 0.5, 0.9066]], "relaxed_in": "r²SCAN", "before_relaxation": {"source": "a calculated one from the Alexandria database", "space_group": "Pmm2", "cell": {"a": 4.569, "b": 4.58, "c": 13.261}, "sites": [["Ba", "1a", 0, 0, 0], ["Ba", "1b", 0, 0.5, 0.4934], ["Ba", "1c", 0.5, 0, 0.7217], ["Ba", "1d", 0.5, 0.5, 0.2295], ["Cu", "1a", 0, 0, 0.3174], ["Cu", "1b", 0, 0.5, 0.8154], ["Cu", "1c", 0.5, 0, 0.4067], ["Zn", "1d", 0.5, 0.5, 0.9105]]}}, "notes_on_the_results": {"notes": ["DFT reaches this structure both by itself and after a learned potential has taken the relaxation's first steps. No distortion of lower symmetry was looked for, except any that an order of spins or orbitals brings, so the crystal may be unstable against one.", "The strongest bonds, judged by their lengths, form layers, and the shortest contact between those is Ba–Ba at 4.64 Å.", "No lower state came from starting with parallel or opposed spins. The relaxation ended with a net 0.13 μB in its cell of 8 atoms, which counts as only a trace, so the final run had no spin."]}, "run_times": {"relaxation_and_ground_state": ["The learned potential PET-MAD, first guess at the structure, which DFT may not use (8 atoms): 17 s on 4 vCPUs (AMD EPYC).", "r²SCAN single point, 13 runs (8 atoms): from 16 s (112 k-points, light settings) to 70 s (112 k-points, spin-polarised, light settings) on 4 vCPUs (AMD EPYC), summing to 11 min.", "r²SCAN single point (16 atoms, 64 k-points, spin-polarised, light settings): 2.0 min on 16 vCPUs (AMD EPYC).", "r²SCAN relaxation, 3 runs (8 atoms): from 46 s (324 k-points, 6 steps) to 92 s (140 k-points, spin-polarised, 5 steps) on 16 vCPUs (AMD EPYC), summing to 3.7 min.", "r²SCAN relaxation, 2 runs (8 atoms, 50 k-points): 16 s (2 steps) and 30 s (6 steps) on 4 vCPUs (AMD EPYC).", "r²SCAN single point with band energies (8 atoms, 168 k-points, bands at 174 k-points): 25 s on 16 vCPUs (AMD EPYC).", "Together these used 2.4 vCPU-hours."]}}